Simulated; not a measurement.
{"property": "formation energy and charge levels of a defect in a 2D semiconductor or insulator", "host": "monolayer MoTe₂ (2H)", "formula": "MoTe2", "defect": "an adatom of Ca", "symbol": "Ca_ad", "series": ["Adatoms on monolayer MoTe₂, with what is put in changing", "Monolayers with Ca as an adatom, with the host changing"], "method": "Plane-wave PAW DFT in our DFT code, on a free-standing monolayer that repeats only in its plane, with no symmetry and no vibrations. r²SCAN+rVV10 made 103 rough relaxations in a cell of 36 sites at one k-point, from different sites, remade bonds, random moves and net spins, and from the lowest neutral shapes among 120 relaxations in a learned potential. The search had no starts from the learned potential PET-MAD. In 3,051 other cases its starts gave a neutral form over 0.1 eV (4% of a typical gap) below the other first starts' in 1.0%, and such a form of another defect in 2.4%. That test covered only neutral states. r²SCAN+rVV10 relaxed the lowest few at each charge in the main cell of 108 sites at Γ, and HSE06, which has no dispersion here, relaxed the lowest few of those, and each charge's shape at the next. r²SCAN+rVV10 also tried HSE06's lowest. rev-vdW-DF2 relaxed only r²SCAN+rVV10's lowest, or failing that HSE06's. Each of these three functionals has its own lattice, which is held. Forces were brought under 0.025 eV/Å. The charges from −2 to +2 were tried. The screened hybrid is a single point on HSE06's structure. It is r²SCAN with a share of exact exchange that follows the sheet's calculated screening, from 5% at short range to 100% at long range. Spin–orbit coupling is only in the values that name it, which are single points with any moment along the normal. Each listed charge's lowest state in the main cell was tested by our DFT code's search for lower electronic states. A charged cell is corrected to a lone defect by our own form of the dielectric-slab correction (after Komsa and others, Phys. Rev. X 4, 031044), with r²SCAN+rVV10's static polarisabilities and the far atoms' potentials.", "lab_check_and_known_error": "This kind missed its lab check for levels, sites and ionisation energies, and passed it for the type of doping. The levels were measured by tunnelling in Mo and W dichalcogenides on substrates, while these sheets are free, and are themselves uncertain by 0.1 to 0.35 eV. With spin–orbit shifts added, HSE06's one-electron levels missed 21 measured depths by 0.30 eV on average (14% of the gap, against a mark of 10%), mostly by being shallower, and ordered 87% of clearly different pairs rightly. Its charge transition levels missed 12 by 0.29 eV (15%), the screened hybrid's by 0.27 (14%), and both ordered only 55% rightly. HSE06 had the measured type of doping in 24 of 26 cases, and the site, shape or spin in 10 of 14, some of them measured on thicker crystals, and two hosts' ionisation energies missed by 3% on average. Before doubtful measurements were set aside those were 25 of 29, 10 of 15 and, for three hosts, 6%. No formation energy was checked against a measurement. In r²SCAN+rVV10, and mostly in Mo and W dichalcogenides, a cell about twice as large moved formation energies and levels by 0.02 eV on average (under 1% of the mean energy or gap), though a shallow carrier's can move by 0.2. In that functional VASP repeated 49 formation energies to 0.02 eV on average (0.7% of their mean size), and 99 levels to under 0.01 eV (0.3% of the gap). In 59 cases from across this kind, a search with three times the starts found an HSE06 state that was over 0.1 eV lower (4% of a typical gap) at 10 of 195 charges, by up to 0.85 eV, though at none in a Mo or W dichalcogenide.", "definitions": "A defect counts as named while its guests stay near their sites and no other atom leaves its own by most of a bond. Other defects of the same atoms, such as swaps, weren't searched in full. Charge transition levels are thermodynamic, between the lowest shapes and spins found at each charge, and include the weakly screened energy of charging a sheet in vacuum. Of the band gaps, only the screened hybrid's and G₀W₀'s have that energy too, so a level just beyond another method's edge (a negative depth) can be inside a free sheet's gap. The screened hybrid's depths can be a few tenths of an eV too large, as its gap is mostly wider than G₀W₀'s and lacks spin–orbit coupling. A substrate or a dielectric would narrow the gap, and make donors and acceptors shallower. A carrier spreads over the cell if its mean weight on the outer half of the atoms is over 60% of that on all. A charge that is only such a carrier isn't counted, and a method that doesn't hold a charge has no value for its levels. A defect that is positive at mid-gap acts as a donor, and one that is negative as an acceptor, while a neutral one may still be a deep trap. There two charges are given where a level lies within 0.1 eV, and a neutral defect's spread carrier counts as given up. The screening length is 2π times the in-plane polarisability. One-electron levels are Kohn–Sham eigenvalues above that method's valence band, aligned by the far atoms with no charge correction. They're among the ten bands on either side of the last filled one, less those that spread over the cell. Without spin or spin–orbit coupling each holds two electrons. HSE06's solid reservoirs have r²SCAN+rVV10's cells, which are scaled to its own minimum unless they hold layers, chains or molecules. In a limit that is rich in one of the host's elements, the monolayer sets the other's, and no further compound is considered. A method in which the monolayer is unstable against its elements has no such limits. Heights count from the bent sheet, and nearest atoms are in Å from the defect's middle, with z along the normal. Moments are Hirshfeld's. A small v is a vacancy.", "notes": ["Ca_ad(+1) has opposed moments in HSE06, which favours them, so it may be a broken-symmetry stand-in for the true spin state. Its largest moment is 0.8 μB there, and 0.7 in r²SCAN+rVV10.", "Ca_ad(0) is counted, in r²SCAN+rVV10 and the runs that start from it, with a net spin of 2 μB.", "Ca_ad(0) has another spin within 0.05 eV in HSE06, so its spin is undecided.", "Ca_ad(0) has opposed moments in HSE06, which favours them, so it may be a broken-symmetry stand-in for the true spin state. Its largest moment is 0.8 μB there, and 0.7 in r²SCAN+rVV10.", "Ca_ad(-1) has another spin within 0.05 eV in HSE06, so its spin is undecided.", "Ca_ad(-1) has opposed moments in HSE06, which favours them, so it may be a broken-symmetry stand-in for the true spin state. Its largest moment is 0.8 μB there, and 0.7 in r²SCAN+rVV10.", "In r²SCAN+rVV10 the level to the charge -2 lies well inside the conduction band, and isn't listed.", "In HSE06 and the screened hybrid the charge -1 is stable over less than 0.15 eV, which is within the method's error."], "host_values": {"lattice_constants_Å": {"HSE06": [3.512], "r²SCAN+rVV10": [3.54], "rev-vdW-DF2": [3.538]}, "bonds_in_HSE06_Å": {"Mo–Te": [2.7]}, "band_gap_eV": {"HSE06": 1.57, "screened hybrid": 1.9, "r²SCAN+rVV10": 1.17, "rev-vdW-DF2": 1.11, "r²SCAN+rVV10 with spin–orbit coupling": 1.04, "G₀W₀ from r²SCAN, on HSE06's structure": 1.67}, "valence_band_from_the_vacuum_eV": {"HSE06": -5.22, "screened hybrid": -5.4, "r²SCAN+rVV10": -5.08, "rev-vdW-DF2": -5.08, "r²SCAN+rVV10 with spin–orbit coupling": -4.95}, "static_screening_length_in_r²SCAN+rVV10_Å": 67.6, "carriers_trapped_by_the_perfect_sheet": {"about": "In the same cells and methods, the sheet with no defect was searched for a pair of holes or of electrons that traps itself, from joined atoms and broken bonds, and in HSE06 for a single carrier, from a few distortions. A positive depth means that they are lower trapped than in the band, and a negative one that the state is metastable. No barrier to trapping was calculated, and none of this was checked against a measurement.", "states": [{"carriers": "an electron", "structure_in_HSE06": "No bond is made or broken. The largest moment is 0.78 μB, on Mo.", "transition": "(0/-1)", "below_the_conduction_band_eV": {"HSE06": -0.06, "screened hybrid": 0.02}}, {"carriers": "two electrons", "structure_in_HSE06": "No bond is made or broken. The largest moment is 0.80 μB, on Mo.", "transition": "(0/-2)", "below_the_conduction_band_eV": {"HSE06": -0.33, "screened hybrid": -0.24}}]}, "formation_energy_eV_per_formula_unit": {"HSE06": -1.0, "r²SCAN+rVV10": -0.66, "rev-vdW-DF2": -0.53}}, "formation_energy_when_neutral_eV": {"caution": "Some of these results are doubtful; see the notes after them.", "from fcc Ca": {"HSE06": 0.86, "r²SCAN+rVV10": 0.8, "rev-vdW-DF2": 0.87}, "notes_on_the_results": {"caution": ["At the charge 0, r²SCAN+rVV10 has another shape or spin than HSE06, and rev-vdW-DF2 starts from that."]}}, "energy_released_as_the_free_neutral_atom_joins_the_sheet_eV": {"HSE06": 0.94, "r²SCAN+rVV10": 1.42, "rev-vdW-DF2": 0.99}, "charge_with_the_Fermi_level_at_mid_gap": {"HSE06": "+1", "screened hybrid": "+1", "r²SCAN+rVV10": "+1", "rev-vdW-DF2": "+1"}, "charges_stable_within_the_gap": {"HSE06": [2, 1, 0, -1], "screened hybrid": [2, 1, 0, -1]}, "charge_transition_levels": [{"transition": "(+2/+1)", "from_the_vacuum_eV": {"HSE06": -4.93, "screened hybrid": -4.85, "r²SCAN+rVV10": -4.9, "rev-vdW-DF2": -5.08, "r²SCAN+rVV10 with spin–orbit coupling": -4.89}, "above_the_valence_band_eV": {"HSE06": 0.29, "screened hybrid": 0.55, "r²SCAN+rVV10": 0.17, "rev-vdW-DF2": 0.0, "r²SCAN+rVV10 with spin–orbit coupling": 0.06}, "below_the_conduction_band_eV": {"HSE06": 1.28, "screened hybrid": 1.35, "r²SCAN+rVV10": 1.0, "rev-vdW-DF2": 1.11, "r²SCAN+rVV10 with spin–orbit coupling": 0.98}}, {"transition": "(+1/0)", "caution": "Some of these results are doubtful; see the notes after them.", "from_the_vacuum_eV": {"HSE06": -4.32, "screened hybrid": -4.25, "r²SCAN+rVV10": -4.3, "rev-vdW-DF2": -4.28, "r²SCAN+rVV10 with spin–orbit coupling": -4.29}, "above_the_valence_band_eV": {"HSE06": 0.9, "screened hybrid": 1.15, "r²SCAN+rVV10": 0.77, "rev-vdW-DF2": 0.8, "r²SCAN+rVV10 with spin–orbit coupling": 0.66}, "below_the_conduction_band_eV": {"HSE06": 0.67, "screened hybrid": 0.75, "r²SCAN+rVV10": 0.4, "rev-vdW-DF2": 0.3, "r²SCAN+rVV10 with spin–orbit coupling": 0.38}, "notes_on_the_results": {"caution": ["At the charge 0, r²SCAN+rVV10 has another shape or spin than HSE06, and rev-vdW-DF2 starts from that."]}}, {"transition": "(0/-1)", "from_the_vacuum_eV": {"HSE06": -3.68, "screened hybrid": -3.66, "r²SCAN+rVV10": -3.71, "rev-vdW-DF2": -3.73, "r²SCAN+rVV10 with spin–orbit coupling": -3.7}, "above_the_valence_band_eV": {"HSE06": 1.54, "screened hybrid": 1.73, "r²SCAN+rVV10": 1.37, "rev-vdW-DF2": 1.35, "r²SCAN+rVV10 with spin–orbit coupling": 1.25}, "below_the_conduction_band_eV": {"HSE06": 0.03, "screened hybrid": 0.17, "r²SCAN+rVV10": -0.19, "rev-vdW-DF2": -0.24, "r²SCAN+rVV10 with spin–orbit coupling": -0.21}, "notes_on_the_results": {"caution": ["In HSE06 and the screened hybrid the perfect sheet's own level for trapped electrons is deeper than this one or within 0.2 eV of it, so in this step the defect holds them little better, if at all. At the charge 0, r²SCAN+rVV10 has another shape or spin than HSE06, and rev-vdW-DF2 starts from that."]}}], "agreement_of_the_methods": "HSE06, r²SCAN+rVV10 and rev-vdW-DF2 agree on the sign of the formation energy from the elements, and span 0.07 eV, or 8% of the largest. HSE06, screened hybrid, r²SCAN+rVV10 and rev-vdW-DF2 agree on its charge at mid-gap. From the vacuum, the 4 functionals' (+2/+1) levels span 0.23 eV, or 15% of HSE06's gap. From the vacuum, the 4 functionals' (+1/0) levels span 0.07 eV, or 4% of HSE06's gap. From the vacuum, the 4 functionals' (0/-1) levels span 0.07 eV, or 4% of HSE06's gap.", "states": [{"charge": 2, "method": "HSE06", "net_spin_μB": 0, "structure": "One Ca lies 2.10 Å beyond the sheet's outer plane of atoms, in line with a site of Mo along the normal, with 3 Te at 2.99 Å and 1 Mo at 3.84 Å.", "Bader_charges_e": ["Ca +1.52"], "one_electron_levels_in_the_gap_eV": {"HSE06": ["1.38: empty, 55% on Mo, 25% on Te, 20% on Ca", "1.55 (×2): empty, 50% on Mo, 36% on Te, 13% on Ca"], "r²SCAN+rVV10 with spin–orbit coupling": ["0.92 (×2): empty"]}, "charge_correction_eV": 3.2, "nearest_atoms": ["Ca 0.00 0.00 3.94", "Te -0.01 2.10 1.81", "Te 1.82 -1.05 1.81", "Te -1.83 -1.05 1.81", "Mo -0.01 0.00 0.10"], "next_states_found": [{"higher_by_eV": {"HSE06": 0.19}, "net_spin_μB": 0, "structure": "One Ca lies 2.13 Å beyond the sheet's outer plane of atoms, in a hollow, with 3 Te at 3.00 Å."}]}, {"charge": 1, "method": "HSE06", "net_spin_μB": 1, "structure": "One Ca lies 2.02 Å beyond the sheet's outer plane of atoms, in line with a site of Mo along the normal, with 3 Te at 2.96 Å and 1 Mo at 3.75 Å.", "largest_moments_μB": ["Mo 0.82", "Mo 0.71", "Mo -0.42", "Mo -0.10", "Mo -0.09", "Mo 0.07", "Mo -0.07"], "Bader_charges_e": ["Ca +1.48"], "one_electron_levels_in_the_gap_eV": {"HSE06": ["0.45: up, filled, 70% on Mo, 29% on Te", "1.49: up, empty, 39% on Mo, 32% on Ca, 30% on Te", "0.06: down, filled, 72% on Mo, 27% on Te", "1.47: down, empty, 56% on Mo, 25% on Te, 18% on Ca", "1.55: down, empty, 70% on Mo, 23% on Te, 7% on Ca"], "r²SCAN+rVV10 with spin–orbit coupling": ["0.54: filled"]}, "charge_correction_eV": 0.93, "nearest_atoms": ["Ca 0.00 0.00 3.85", "Te -1.76 -1.07 1.73", "Te 1.82 -1.05 1.76", "Te 0.01 2.22 1.89", "Mo 0.04 0.21 0.10"], "next_states_found": [{"higher_by_eV": {"HSE06": 0.09}, "net_spin_μB": 1, "structure": "One Ca lies 2.09 Å beyond the sheet's outer plane of atoms, in line with a site of Mo along the normal, with 3 Te at 3.00 Å and 1 Mo at 3.81 Å."}, {"higher_by_eV": {"HSE06": 0.12}, "net_spin_μB": 1, "structure": "One Ca lies 2.03 Å beyond the sheet's outer plane of atoms, in a hollow, with 3 Te at 2.94 and 2.96 (×2) Å. Its moments are opposed (a broken-symmetry state), so this isn't a true gap between multiplets."}]}, {"charge": 0, "method": "HSE06", "net_spin_μB": 0, "structure": "One Ca lies 1.96 Å beyond the sheet's outer plane of atoms, in line with a site of Mo along the normal, with 3 Te at 2.95 Å and 1 Mo at 3.69 Å.", "largest_moments_μB": ["Mo 0.84", "Mo 0.84", "Mo -0.68", "Mo -0.65", "Mo -0.24", "Mo -0.24", "Mo -0.07"], "Bader_charges_e": ["Ca +1.43"], "one_electron_levels_in_the_gap_eV": {"HSE06": ["0.40: up, filled, 68% on Mo, 31% on Te", "1.46: up, empty, 44% on Ca, 30% on Mo, 26% on Te", "0.14: down, filled, 69% on Mo, 31% on Te", "0.75: down, filled, 71% on Mo, 24% on Te, 5% on Ca", "1.47: down, empty, 50% on Ca, 29% on Mo, 21% on Te"], "r²SCAN+rVV10 with spin–orbit coupling": ["0.08: filled", "0.64: filled", "0.79: filled"]}, "nearest_atoms": ["Ca 0.00 0.00 3.79", "Te 1.83 -1.05 1.74", "Te -0.01 2.16 1.78", "Te -1.88 -1.07 1.78", "Mo -0.06 0.04 0.10"], "next_states_found": [{"higher_by_eV": {"HSE06": 0.04}, "net_spin_μB": 2, "structure": "One Ca lies 2.22 Å beyond the sheet's outer plane of atoms, in line with a site of Mo along the normal, with 3 Te at 3.06 and 3.10 (×2) Å and 1 Mo at 3.96 Å. Its moments are opposed (a broken-symmetry state), so this isn't a true gap between multiplets."}, {"higher_by_eV": {"HSE06": 0.33}, "net_spin_μB": 0, "structure": "One Ca lies 2.37 Å beyond the sheet's outer plane of atoms, in line with a site of Mo along the normal, with 3 Te at 3.16 Å."}]}, {"charge": -1, "method": "HSE06", "net_spin_μB": 1, "structure": "One Ca lies 2.18 Å beyond the sheet's outer plane of atoms, in line with a site of Mo along the normal, with 3 Te at 3.07 (×2) and 3.12 Å and 1 Mo at 3.93 Å.", "largest_moments_μB": ["Mo 0.81", "Mo 0.80", "Mo -0.79", "Mo -0.77", "Ca 0.65", "Mo 0.50", "Mo -0.49"], "Bader_charges_e": ["Ca +0.96"], "one_electron_levels_in_the_gap_eV": {"HSE06": ["0.17: up, filled, 69% on Mo, 30% on Te", "0.57: up, filled, 69% on Mo, 30% on Te", "0.96: up, filled, 63% on Ca, 20% on Mo, 17% on Te", "1.48: up, empty, 70% on Mo, 18% on Te, 12% on Ca", "0.18: down, filled, 69% on Mo, 30% on Te", "0.57: down, filled, 69% on Mo, 31% on Te", "1.50: down, empty, 70% on Mo, 24% on Te, 6% on Ca"], "r²SCAN+rVV10 with spin–orbit coupling": ["0.10 (×2): filled", "0.64 (×2): filled", "0.74: filled", "1.01: empty"]}, "charge_correction_eV": 0.59, "nearest_atoms": ["Ca 0.00 0.00 4.00", "Te 1.74 -1.13 1.74", "Te -0.12 2.07 1.73", "Te -1.92 -1.10 1.80", "Mo -0.13 -0.06 0.08"], "next_states_found": [{"higher_by_eV": {"HSE06": 0.04}, "net_spin_μB": 3, "structure": "One Ca lies 2.23 Å beyond the sheet's outer plane of atoms, in line with a site of Mo along the normal, with 3 Te at 3.07, 3.11 and 3.17 Å. Its moments are opposed (a broken-symmetry state), so this isn't a true gap between multiplets."}, {"higher_by_eV": {"HSE06": 0.12}, "net_spin_μB": 1, "structure": "One Ca lies 2.23 Å beyond the sheet's outer plane of atoms, in line with a site of Mo along the normal, with 3 Te at 3.08 and 3.12 (×2) Å. Its moments are opposed (a broken-symmetry state), so this isn't a true gap between multiplets."}]}], "lowest_neutral_shapes_of_the_search": [{"method": "r²SCAN+rVV10, roughly, in the small cell", "above_the_lowest_eV": 0.0, "net_spin_μB": 2, "structure": "One Ca lies 2.20 Å beyond the sheet's outer plane of atoms, in line with a site of Mo along the normal, with 3 Te at 3.05 and 3.09 (×2) Å and 1 Mo at 3.95 Å."}, {"method": "r²SCAN+rVV10, roughly, in the small cell", "above_the_lowest_eV": 0.15, "net_spin_μB": 0, "structure": "One Ca lies 1.92 Å beyond the sheet's outer plane of atoms, in line with a site of Mo along the normal, with 3 Te at 2.91 (×2) and 2.98 Å and 1 Mo at 3.67 Å. Of the host's atoms, these have drawn together: Mo–Mo from 3.54 to 3.10 Å and Mo–Mo from 3.54 to 3.15 Å (×2)."}], "run_times": ["r²SCAN+rVV10 single point in our DFT code (36 atoms): 14 s on 4 vCPUs (AMD EPYC).", "r²SCAN+rVV10 rough relaxations of the search, up to eight in turn, in our DFT code, 19 runs (37 atoms): 131 to 2,817 s each on 4 vCPUs (AMD EPYC 9755).", "relaxations with a learned potential, and not DFT (37 atoms): 6 s on one shared H100.", "r²SCAN+rVV10 single point in our DFT code, 6 runs (108 to 109 atoms): 43 to 274 s each on 16 vCPUs (AMD EPYC, AMD EPYC 9755, Intel Xeon 6975P-C).", "r²SCAN+rVV10 relaxation in our DFT code, 14 runs (109 atoms): 124 to 806 s each on 16 vCPUs (AMD EPYC 9755, Intel Xeon 6975P-C).", "HSE06 single point in our DFT code (108 atoms): 14 s on one H100.", "HSE06 relaxation in our DFT code, 16 runs (109 atoms): 14 to 49 s each on one H100.", "HSE06 search for a lower electronic state in our DFT code, 5 runs (109 atoms): 56 to 76 s each on one H100.", "r²SCAN+rVV10 search for a lower electronic state in our DFT code, 4 runs (109 atoms): 733 to 1,284 s each on 16 vCPUs (AMD EPYC 9755).", "screened hybrid single point in our DFT code (108 atoms): 31 s on one H200.", "screened hybrid single point with a search for a lower electronic state in our DFT code, 4 runs (109 atoms): 49 to 186 s each on one H100.", "rev-vdW-DF2 single point in our DFT code (108 atoms): 26 s on 16 vCPUs (AMD EPYC).", "rev-vdW-DF2 relaxation with a search for a lower electronic state in our DFT code, 4 runs (109 atoms): 142 to 944 s each on 16 vCPUs (AMD EPYC 9755).", "r²SCAN+rVV10 spin–orbit single point in our DFT code (108 atoms): 15 s on one H200.", "r²SCAN+rVV10 spin–orbit single point with a search for a lower electronic state in our DFT code, 4 runs (109 atoms): 24 to 75 s each on one H100."]}